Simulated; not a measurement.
{"formula": "AgAuSe", "space_group": "Cmcm", "property": "elastic stiffness", "method": {"name": "r²SCAN, from the stresses under strains of about 1% with the atoms relaxed, at 0 K", "program": "dft", "known_error": "In our tests of r²SCAN on semiconductors and insulators without moments, the bulk modulus was typically 6% from the measured one (167 crystals), and the shear modulus 4%, mostly too high (57)."}, "notes": ["The constants are the independent ones, in Voigt's notation, with x along a and y in the plane of a and b.", "The first three moduli are a polycrystal's, as Hill's means of Reuss's and Voigt's bounds, and they give the sound speeds and the Debye temperature. The hydrostatic bulk modulus is a single crystal's, in the limit of zero pressure. The minimum conductivity is Cahill's estimate of what vibrations alone would carry in the same solid fully disordered, at high temperature, and isn't the crystal's.", "An elastically stable crystal can still have unstable vibrations.", "The values leave out spin–orbit coupling.", "The remaining notes are on the crystal's structure and ground state.", "r²SCAN puts Cu's and Ag's filled d levels too high, so such a compound's gap is typically 0.6 to 1.1 eV too narrow, and can close."], "values": {"bulk_modulus_GPa": 34.9, "shear_modulus_GPa": 10.7, "young_modulus_GPa": 29.1, "poisson_ratio": 0.36, "elastically_stable": true, "elastic_constants_GPa": {"C11": 86.3, "C12": 38.0, "C13": 28.7, "C22": 49.2, "C23": 21.3, "C33": 36.5, "C44": 8.5, "C55": 13.1, "C66": 7.2}, "density_g_per_cm3": 8.92, "hydrostatic_bulk_modulus_GPa": 31.1, "bulk_modulus_bounds_GPa": [31.1, 38.7], "shear_modulus_bounds_GPa": [10.0, 11.4], "universal_anisotropy_index": 0.91, "bulk_over_shear_modulus": 3.26, "young_moduli_along_x_y_z_GPa": [51.5, 29.7, 24.6], "linear_compressibilities_along_x_y_z_per_TPa": [-0.52, 11.6, 21.0], "longitudinal_sound_speed_km_per_s": 2.35, "transverse_sound_speed_km_per_s": 1.09, "mean_sound_speed_km_per_s": 1.23, "debye_temperature_K": 128, "minimum_lattice_thermal_conductivity_W_per_m_K": 0.3}, "structure": {"cell": {"a": 4.632, "b": 8.324, "c": 7.41}, "sites": [["Ag", "4c", 0, 0.4753, 0.25], ["Au", "4a", 0, 0, 0], ["Se", "4c", 0, 0.8076, 0.25]], "relaxed_in": "r²SCAN", "starting_structure": "a calculated one from the Alexandria database"}, "ground_state": {"method": "r²SCAN", "program": "dft", "energy_above_hull_meV_per_atom": 22, "magnetic_order": "none"}, "notes_on_the_results": {"notes": ["The remaining notes are on the crystal's structure and ground state.", "Another structure of this formula, one from Alexandria in space group C2/m, lies 15 meV per atom below the crystal."]}, "run_times": {"this_property": ["r²SCAN relaxation in a fixed cell for the elastic constants, 7 runs (6 atoms, 400 k-points): from 11 s (4 steps) to 31 s (5 steps) on 16 vCPUs (Intel Xeon), summing to 2.2 min."]}}